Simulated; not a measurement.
{"formula": "Ca2Mg2GeSi", "space_group": "P4mm", "property": "Seebeck coefficient against doping and temperature", "of": {"carriers": "electrons"}, "method": {"name": "Boltzmann equation at a constant relaxation time, on r²SCAN's bands with spin–orbit coupling", "program": "The DFT code and BoltzTraP2 26.3.1", "known_error": "In our tests on 18 doped crystals with gaps under 1 eV in r²SCAN, it missed 76 measured coefficients by 24 μV/K in the median, and nine in ten by under 100."}, "notes": ["BoltzTraP2 interpolated the bands from 445 k-points that symmetry leaves distinct, and misses further points near the edges by about 1 meV.", "Each mass is that of one parabolic band with as many electrons and the same conductivity or Seebeck coefficient. Those are of the electrons alone, and count the undoped crystal's own among them.", "The values without an axis are for grains of all orientations side by side.", "While one sign of carrier conducts, the coefficient depends on how the relaxation time changes with energy, and not on its length. The second set of values has scattering in proportion to the density of states, which in doped crystals missed measurements by more, nearly always falling short, and sometimes had the wrong sign.", "Doping only moves the Fermi level in the static crystal's bands, which is crude at 10²¹ per cm³. Phonon drag and polarons are left out, and whether the crystal can be so doped or so heated isn't calculated."], "caution": "Some of these results are doubtful; see the notes after them.", "structure": {"cell": {"a": 4.391, "c": 7.295}, "sites": [["Ca", "1a", 0, 0, 0], ["Ca", "1b", 0.5, 0.5, 0.3086], ["Mg", "2c", 0.5, 0, 0.6554], ["Ge", "1a", 0, 0, 0.4214], ["Si", "1b", 0.5, 0.5, 0.8853]], "relaxed_in": "r²SCAN", "starting_structure": "a calculated one from the Open Quantum Materials Database"}, "values": {"net_doping_per_cm3": [1e+18, 1e+19, 1e+20, 1e+21], "seebeck_coefficient_microvolt_per_K": {"300 K": [-458, -302, -147, -49], "600 K": [31, -157, -232, -95], "900 K": [43, 8, -197, -135]}, "seebeck_coefficient_with_scattering_by_density_of_states_microvolt_per_K": {"300 K": [-331, -162, -62, -27], "600 K": [-14, -130, -135, -51], "900 K": [46, 22, -116, -72]}, "seebeck_coefficient_by_axis_microvolt_per_K": {"a": {"300 K": [-441, -290, -138, -48], "600 K": [97, -97, -221, -93], "900 K": [104, 72, -160, -132]}, "c": {"300 K": [-548, -356, -177, -53], "600 K": [-466, -425, -264, -101], "900 K": [-392, -383, -307, -140]}}, "conductivity_over_relaxation_time_1e18_per_ohm_m_s": {"300 K": [0.074, 0.68, 5.8, 42], "600 K": [0.89, 1.0, 5.1, 41], "900 K": [3.9, 3.9, 5.7, 39]}, "conductivity_over_relaxation_time_by_axis_1e18_per_ohm_m_s": {"a": {"300 K": [0.092, 0.84, 6.7, 43], "600 K": [1.2, 1.2, 5.7, 42], "900 K": [5.2, 5.0, 6.5, 41]}, "c": {"300 K": [0.036, 0.36, 3.9, 40], "600 K": [0.32, 0.55, 4.0, 39], "900 K": [1.4, 1.6, 4.3, 37]}}, "undoped_seebeck_coefficient_microvolt_per_K": {"300 K": 29, "600 K": 55, "900 K": 47}, "undoped_seebeck_coefficient_with_scattering_by_density_of_states_microvolt_per_K": {"300 K": -146, "600 K": 3, "900 K": 49}, "undoped_seebeck_coefficient_by_axis_microvolt_per_K": {"a": {"300 K": 94, "600 K": 120, "900 K": 107}, "c": {"300 K": -674, "600 K": -470, "900 K": -393}}, "undoped_conductivity_over_relaxation_time_1e18_per_ohm_m_s": {"300 K": 0.021, "600 K": 0.89, "900 K": 3.9}, "undoped_conductivity_over_relaxation_time_by_axis_1e18_per_ohm_m_s": {"a": {"300 K": 0.029, "600 K": 1.2, "900 K": 5.2}, "c": {"300 K": 0.0054, "600 K": 0.3, "900 K": 1.4}}, "undoped_carriers_of_each_sign_per_cm3": {"300 K": 1.5e+17, "600 K": 7.4e+18, "900 K": 3.6e+19}, "fermi_level_above_the_conduction_band_bottom_eV": {"300 K": [-0.07, 0.0, 0.08, 0.25], "600 K": [-0.11, -0.08, 0.03, 0.24], "900 K": [-0.12, -0.11, -0.02, 0.21]}, "conductivity_mass_in_electron_masses": {"300 K": [0.4, 0.41, 0.49, 0.67], "600 K": [0.53, 0.53, 0.56, 0.68], "900 K": [0.61, 0.61, 0.62, 0.71]}, "seebeck_mass_in_electron_masses": {"300 K": [0.97, 1.0, 1.3, 1.7], "600 K": [1.3, 1.4, 1.4, 1.7], "900 K": [1.5, 1.5, 1.6, 1.8]}, "highest_power_factor_over_relaxation_time_1e10_W_per_m_K2_s": {"300 K": 13, "600 K": 38, "900 K": 72}, "doping_at_that_power_factor_per_cm3": {"300 K": 2e+20, "600 K": 6e+20, "900 K": 1e+21}, "seebeck_coefficient_at_that_power_factor_microvolt_per_K": {"300 K": -121, "600 K": -120, "900 K": -135}, "gap_of_these_bands_eV": 0.25}, "ground_state": {"method": "r²SCAN", "program": "dft", "energy_above_hull_meV_per_atom": 24, "magnetic_order": "none"}, "notes_on_the_results": {"notes": ["The undoped crystal's own electrons and holes change the coefficient by 10 μV/K or more up to 10¹⁸ per cm³ at 300 K, up to 10¹⁹ at 600 K and up to 10²⁰ at 900 K, and the second set's often at heavier doping and lower temperature too. Those values, of which some even have their sign reversed, hang on the gap, and on giving electrons and holes the same relaxation time. r²SCAN usually makes a gap too narrow. HSE06 gives these bands a gap of 0.45 eV.", "The bands have a gap of 0.25 eV, against a gap of 0.29 eV without spin–orbit coupling.", "Within 0.3 eV of their bottom, the conduction bands have minima at Γ (one valley), at a point near k = (0.43, 0.42, 0) (4 valleys, 0.04 eV higher) and at a point near k = (0.5, 0.42, 0) (4 valleys, 0.14 eV higher). Here k is in the reciprocal axes of the conventional cell. Valleys with a barrier of under 15 meV between them count as one.", "The undoped values hang on the gap, and the coefficient above all on the assumption that electrons and holes have the same relaxation time. At 300 K the two sets disagree even in its sign, so the bands alone don't settle it.", "The highest power factor is sought among the dopings of 10¹⁷ to 10²¹ per cm³ that give the coefficient the carriers' own sign, and leave the Fermi level within 0.5 eV of the gap. At 900 K it is still rising at one of those limits.", "The remaining notes are on the crystal's structure and ground state.", "In r²SCAN, a gap as narrow as this crystal's is often half the real one, or less."]}, "run_times": {"this_property": ["r²SCAN+SOC single point with band energies, 4 runs (6 atoms, 128 k-points): from 12 s (bands at 40 k-points) to 17 s (bands at 151 k-points) on 16 vCPUs (AMD EPYC), summing to 57 s.", "BoltzTraP2, band interpolation and Boltzmann transport (6 atoms, 14 bands, 445 irreducible k-points): 16 s on 4 vCPUs (Intel Xeon).", "BoltzTraP2, band interpolation and search for valleys (6 atoms, 14 bands, 445 irreducible k-points): 13 s on 4 vCPUs (Intel Xeon).", "Together these used 17 vCPU-minutes."]}}